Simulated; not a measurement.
{"formula": "LaP2", "space_group": "Cc", "property": "second-order optical susceptibility", "method": {"name": "r²SCAN perturbation theory to third order, for the electrons at low frequency with the ions held", "program": "The DFT code, with our own scripts for the figures over directions", "known_error": "In our tests on CdTe, ZnGeP₂, GaAs and ZnO, whose gaps in r²SCAN are under 1.5 eV, the largest entries were 1.2, 1.2, 1.35 and 3.2 times those measured with infrared light (ZnO's by Zu et al., arXiv:2304.14532), and a smaller entry was far rougher."}, "notes": ["The response has local fields but no excitons, and keeps r²SCAN's own gap, which is about 0.8 eV on its k-mesh, though a mesh can miss the band edges.", "d is half of χ⁽²⁾, in Voigt's notation with x along a, y along b and z normal to both. Symmetry, and Kleinman's at low frequency, gives the entries that aren't listed, and all change sign in the inverted crystal.", "A powder's d is Kurtz and Perry's root mean square over orientations, which ignores phase matching. The largest d is a size, without its sign."], "structure": {"cell": {"a": 12.598, "b": 14.034, "c": 8.881, "beta": 134.65}, "sites": [["La", "4a", 0, 0.0376, 0], ["La", "4a", 0.1036, 0.4572, 0.9107], ["La", "4a", 0.1766, 0.2279, 0.7529], ["La", "4a", 0.3802, 0.1919, 0.5569], ["P", "4a", 0.0639, 0.1332, 0.3556], ["P", "4a", 0.2046, 0.3794, 0.3185], ["P", "4a", 0.294, 0.1289, 0.1459], ["P", "4a", 0.3135, 0.0346, 0.9538], ["P", "4a", 0.3213, 0.3722, 0.6552], ["P", "4a", 0.3954, 0.3691, 0.105], ["P", "4a", 0.4619, 0.2443, 0.3068], ["P", "4a", 0.4652, 0.1152, 0.9607]], "relaxed_in": "r²SCAN", "starting_structure": "a measured one from the Crystallography Open Database"}, "values": {"powder_d_pm_per_V": 73.9, "largest_d_with_pump_and_harmonic_polarised_alike_pm_per_V": 125, "light_polarised_for_that_d": "at θ = 82° from z and φ = 0° from x", "d_pm_per_V": {"d11": -122, "d32": -62.0, "d33": 39.8, "d12": -28.7, "d31": -15.6, "d13": -11.0}, "refractive_indices_for_light_polarised": {"at θ = 60° from z and φ = 0° from x": 3.632, "at θ = 30° from z and φ = 180° from x": 3.685, "along b": 3.719}, "miller_ratio_pm_per_V": 0.038}, "ground_state": {"method": "r²SCAN", "program": "dft", "energy_above_hull_meV_per_atom": 0, "magnetic_order": "none"}, "notes_on_the_results": {"notes": ["Miller's ratio is the powder's d over the cube of the mean linear susceptibility. The run bounds its own numerical error at 0.26 pm/V in an entry of d.", "The remaining notes are on the crystal's structure and ground state.", "At its size, the gap in r²SCAN is typically 20 to 40% too narrow, by our tests, and can be under half the real one."]}, "run_times": {"this_property": ["r²SCAN DFPT Raman tensors and χ⁽²⁾ with their ground state (24 atoms, 3×3×3 k-mesh, 4×4×4 k-mesh for the density and further k-points of its own for the field's response): 15 min on 16 vCPUs (AMD EPYC)."]}}